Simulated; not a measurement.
{"formula": "Ba2ScHO3", "space_group": "I4mm", "property": "lattice thermal conductivity", "of": {"temperature_K": 600}, "method": {"name": "the phonons' Boltzmann equation with three-phonon, four-phonon and isotope scattering, and wave-like tunnelling between branches, on forces from r²SCAN", "program": "The DFT code, phono3py 4.13 and FourPhonon 1.3, with our own scripts for the force constants", "known_error": "In our test of r²SCAN near 300 K on 7 crystals with such strongly damped phonons, it was typically a factor of 1.4 from the measured value, and mostly too low. None of those was a metal or a magnet, or held hydrogen."}, "notes": ["The crystal is taken as perfectly ordered, and any mixing of its elements on one kind of site, as in a solid solution, would usually lower the conductivity, and greatly if their masses differ widely.", "The conductivity is a mean over directions, for the perfect lattice as it is at 0 K, whether or not that survives to this temperature.", "The force constants were fitted to the forces in 148 randomly displaced supercells, with Born charges found by perturbation theory with r²SCAN.", "The strongest bonds set the cubic forces' share, which says little of a loosely held atom.", "The carriers' medians are weighted by the heat that each mode carries, and that of the free path needn't be the product of the other two. These medians follow whichever modes still carry the heat, so more scattering can raise them.", "Branches are counted from the lowest at each wavevector.", "The phonons' mesh has 1,690 wavevectors, and a listed mode's share of the heat is that of all its equivalent wavevectors together. The modes nearest Γ also stand for the longer waves that the mesh misses, so their shares, and those of the lowest frequencies, depend on the mesh. The four-phonon rates are sampled at random, so the lifetime and share of a mode that is scattered mostly that way can be far off.", "Tunnelling between branches is in the conductivity, and is left out of the shares of the heat and of the medians.", "Hydrogen's zero-point motion is large, and its effect on the force constants is left out. In our test, r²SCAN gave LiH 1.5 times its measured conductivity, and NaH 3 times a pressed pellet's.", "An element's sites are numbered in the order in which the structure lists them.", "Wavevectors q are in the reciprocal axes of the conventional cell.", "The remaining notes are on the crystal's structure and ground state.", "The gap in r²SCAN is typically 20 to 30% too narrow, by our tests."], "caution": "Some of these results are doubtful; see the notes after them.", "structure": {"cell": {"a": 4.154, "c": 13.579}, "sites": [["Ba", "2a", 0, 0, 0], ["Ba", "2a", 0, 0, 0.2732], ["Sc", "2a", 0, 0, 0.6243], ["O", "2a", 0, 0, 0.4756], ["O", "4b", 0, 0.5, 0.1433], ["H", "2a", 0, 0, 0.7999]], "relaxed_in": "r²SCAN", "starting_structure": "a calculated one, made by putting other elements into a structure from the Materials Project or the Crystallography Open Database and relaxing it with the learned potential PET-OMat"}, "values": {"conductivity_W_per_m_K": 2.7, "conductivity_by_axis_W_per_m_K": {"a": 3.1, "b": 3.1, "c": 1.7}, "isotopically_pure_conductivity_W_per_m_K": 2.7, "conductivity_in_100_nm_grains_W_per_m_K": 2.0, "conductivity_by_axis_within_one_100_nm_grain_W_per_m_K": {"a": 2.4, "b": 2.4, "c": 1.1}, "frequency_below_which_heat_is_carried_in_100_nm_grains_cm-1": {"50%": 60, "90%": 350}, "percent_of_heat_by_the_lowest_three_branches_in_100_nm_grains": 62, "lattice_thermal_diffusivity_mm2_per_s": 1.2, "isochoric_heat_capacity_MJ_per_m3_K": 2.31, "heat_carriers": {"median_free_path_nm": 26, "median_speed_km_per_s": 2.7, "median_lifetime_ps": 9.3, "percent_of_heat_capacity_that_carries_half_the_heat": 0.53}, "frequency_below_which_heat_is_carried_cm-1": {"50%": 48, "90%": 328}, "percent_of_heat_by_frequency_cm-1": {"0 to 50": 55, "50 to 100": 21, "100 to 150": 3, "150 to 200": 1, "200 to 250": 3, "250 to 300": 5, "300 to 350": 5, "350 to 400": 2, "400 to 450": 1, "over 450": 4}, "percent_of_heat_by_branch": {"1": 26, "2": 26, "3": 21, "4": 2, "5": 3, "6": 1, "7 to 21": 21}, "modes_that_carry_the_most_heat": [{"branch": 3, "at": "q = (1/13, 0, 0)", "equivalent_wavevectors": 4, "frequency_cm-1": 34, "speed_km_per_s": 5.2, "lifetime_ps": 25, "percent_of_heat": 5.0}, {"branch": 3, "at": "q = (1/13, 0, 1/5)", "equivalent_wavevectors": 8, "frequency_cm-1": 39, "speed_km_per_s": 4.9, "lifetime_ps": 18, "percent_of_heat": 4.9}, {"branch": 2, "at": "q = (1/13, 0, 1/5)", "equivalent_wavevectors": 8, "frequency_cm-1": 25, "speed_km_per_s": 3.2, "lifetime_ps": 40, "percent_of_heat": 4.6}, {"branch": 2, "at": "q = (1/13, 0, 0)", "equivalent_wavevectors": 4, "frequency_cm-1": 22, "speed_km_per_s": 3.4, "lifetime_ps": 44, "percent_of_heat": 3.7}, {"branch": 1, "at": "q = (1/13, 0, 0)", "equivalent_wavevectors": 4, "frequency_cm-1": 15, "speed_km_per_s": 2.5, "lifetime_ps": 60, "percent_of_heat": 2.8}, {"branch": 1, "at": "q = (1/13, 0, 1/5)", "equivalent_wavevectors": 8, "frequency_cm-1": 23, "speed_km_per_s": 2.9, "lifetime_ps": 26, "percent_of_heat": 2.5}, {"branch": 3, "at": "q = (1/13, 1/13, 1/5)", "equivalent_wavevectors": 8, "frequency_cm-1": 52, "speed_km_per_s": 4.9, "lifetime_ps": 9.3, "percent_of_heat": 2.3}, {"branch": 1, "at": "q = (0, 0, 1/5)", "equivalent_wavevectors": 2, "frequency_cm-1": 12, "speed_km_per_s": 2.4, "lifetime_ps": 150, "percent_of_heat": 2.2}], "heat_capacity_weighted_anharmonic_linewidth_percent_of_frequency": 7.7, "that_linewidth_without_four_phonon_scattering_percent": 5.0, "cubic_forces_at_classical_thermal_displacements_percent_of_harmonic": 20, "four_phonon_percent_of_heat_carrying_phonons_scattering": 16, "tunnelling_percent_of_conductivity": 12}, "ground_state": {"method": "r²SCAN", "program": "dft", "energy_above_hull_meV_per_atom": 12, "magnetic_order": "none"}, "notes_on_the_results": {"notes": ["The conductivity would be 19% higher without four-phonon scattering, and 1% lower in the relaxation-time approximation.", "Our own correction for the longest sound waves, which phono3py's mesh samples poorly, gives 13% of the conductivity.", "The grains' walls are taken to scatter every phonon. The conductivity in grains includes 0.33 W/(m K) of tunnelling, which was calculated again with the walls' scattering added to the modes' widths. The values by axis within one grain include tunnelling.", "Tunnelling isn't calculated again for the mean values without four-phonon scattering and with one isotope of each element, but is held at 0.32 W/(m K).", "By the fitted force constants, the lowest optical mode at Γ is 84 cm⁻¹, moving the atoms mostly perpendicular to c, with 97% of its kinetic energy on Ba (56% on Ba1 and 41% on Ba2); and the lowest mode of the waves that double the cell, at the zone-boundary point q = (0, 0, 1), is 43 cm⁻¹, moving the atoms mostly perpendicular to c, with 76% of its kinetic energy on Ba (45% on Ba1 and 31% on Ba2), 12% on Sc and 12% on O. A mode can be low because its atoms are heavy, so these shares needn't show which atom is held most loosely.", "At 600 K its phonons are strongly damped. Heat then also shifts their frequencies, which is left out, and can change the value by a third or more.", "A separate calculation of its harmonic spectrum, by frozen waves, found no imaginary mode at its own wavevectors.", "The remaining notes are on the crystal's structure and ground state.", "The crystal lies 12 meV per atom above another structure of this formula, one built by analogy with a form of Ba₂ScO₃F, in space group P4/nmm."]}, "run_times": {"this_property": ["Drawing of randomly displaced supercells: 1 s on 4 vCPUs (AMD EPYC).", "r²SCAN single point, 152 runs: from 8 s (21 atoms, 6 k-points) to 44 s (35 atoms, 12 k-points) on 4 vCPUs (Intel Xeon), summing to 46 min.", "r²SCAN DFPT permittivity and Born charges with their ground state (7 atoms, 72 k-points, further k-points of its own for the field's response): 17 s on 4 vCPUs (Intel Xeon).", "phono3py and FourPhonon, phonon Boltzmann transport with three-phonon scattering and randomly sampled four-phonon processes, after a fit of force constants to given forces (7 atoms, 1,690 three-phonon q-points): 4.3 min on 16 vCPUs (Intel Xeon).", "Together these used 4.2 vCPU-hours."]}}